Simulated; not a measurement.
{"formula": "InGaAs2", "space_group": "R3m", "property": "dielectric response", "method": {"name": "r²SCAN perturbation theory for the field, and r²SCAN+rVV10 finite displacements for the vibrations, at 0 K", "program": "dft", "known_error": "In our tests against measurements, in r²SCAN, electronic permittivities were typically 5% off (81 crystals)."}, "caution": "Some of these results are doubtful; see the notes after them.", "structure": {"cell": {"a": 4.147, "c": 20.384}, "sites": [["In", "3a", 0, 0, 0], ["Ga", "3a", 0, 0, 0.4995], ["As", "3a", 0, 0, 0.1291], ["As", "3a", 0, 0, 0.619]], "relaxed_in": "r²SCAN+rVV10", "starting_structure": "a calculated one from the Alexandria database"}, "values": {"static_permittivity": null, "electronic_permittivity": null, "ionic_permittivity": null, "refractive_index": null, "principal_refractive_indices": null, "birefringence": null, "reflectance_below_the_gap": null, "electronic_polarisability_Å3_per_formula_unit": null, "static_permittivity_tensor": null, "electronic_permittivity_tensor": null, "born_charges_e": null, "infrared_active_frequencies_cm-1": null, "permittivity_that_each_adds": null, "other_optical_frequencies_cm-1": null, "highest_polar_longitudinal_frequency_cm-1": null}, "ground_state": {"method": "r²SCAN+rVV10", "program": "dft", "energy_above_hull_meV_per_atom": 34, "magnetic_order": "none"}, "notes_on_the_results": {"notes": ["The numbers that follow are only as calculated, and are too unsure to count as results. In r²SCAN+rVV10 the least direct gap is only 0.16 eV, which is too small for us to rely on the response to a field.", "Electronic permittivity ε∞, with the ions held: 13.75 in the plane of a and b and 12.74 along c, with a mean of 13.41. Well below the gap and above the vibrations, the mean gives a refractive index of 3.663, and the birefringence is 0.140, with the lower index for a field along c. The least direct gap is only 0.16 eV in r²SCAN, whose gaps are usually too narrow, so the electronic permittivity and the figures that follow from it may be too large. In our tests r²SCAN's ε∞ was 7% above measurement in GaAs, but 29% in Cu₂O, whose band edge has d states.", "Born charges in e, as means over directions: In +2.48, Ga +2.32, As1 −2.33 (principal values −2.56, −2.56 and −1.88), As2 −2.47 (principal values −2.78, −2.32 and −2.32). For a shift and a field along c they are +2.50, +2.15, −1.88 and −2.78.", "Static permittivity, with the ions free and the cell held: 16.5 in the plane of a and b and 15.0 along c, with a mean of 16.0. Of the 2.57 that the ions add to the mean permittivity, 1.51 comes from the vibration at 235 cm⁻¹ (kinetic energy 50% As and 46% Ga), 0.58 from that at 252 cm⁻¹ (49% Ga and 48% As) and 0.23 from that at 230 cm⁻¹ (63% As and 33% In). The polar vibrations' mean frequency, weighted by what each adds and taken over inverse squares, is 234 cm⁻¹. That leaves out those under 179 cm⁻¹, which together add only 0.08.", "Optical vibrations at Γ, without the longitudinal shift, in cm⁻¹: 50* (×2), 179*, 216*, 230* (×2), 235* (×2), 252*. Those marked * are infrared-active. The lowest optical vibration's kinetic energy is 43% As, 29% In and 28% Ga, and the highest one's 49% Ga and 48% As. With the field that a long polar wave brings, the highest frequency in any direction is 270 cm⁻¹, and that vibration's kinetic energy is 50% As and 43% Ga.", "The remaining notes are on the crystal's structure and ground state.", "Another structure of this formula, one from Alexandria in space group I-42d, lies 25 meV per atom below the crystal.", "In r²SCAN+rVV10, a gap as narrow as this crystal's is often half the real one, or less."]}, "run_times": {"this_property": ["r²SCAN+rVV10 finite-difference Γ-point phonons with their ground state (4 atoms, 392 k-points): 26 s on 16 vCPUs (AMD EPYC).", "r²SCAN DFPT permittivity and Born charges with their ground state (4 atoms, 392 k-points, 1,568-point k-mesh for the density and further k-points of its own for the field's response): 50 s on 16 vCPUs (AMD EPYC).", "Together these used 20 vCPU-minutes."]}}